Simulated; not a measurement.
{"formula": "Cr2Ni3Rh3", "space_group": "Pmmm", "property": "Bader charges", "method": {"name": "r²SCAN, with Bader's analysis of the density", "program": "our DFT code", "known_error": "In our tests on over 100 crystals, our DFT code's and VASP's mean charges of an element differed by 0.01 e in the median, and by about 0.3 e at most, in perchlorates, where our DFT code's match a calculation with all the electrons."}, "notes": ["Sites are numbered by element in the order of the structure's list, and are given only where an element's atoms differ by 0.05 e or more.", "A Bader charge is not an oxidation state: in a salt it's usually smaller, and in an alloy it also counts how the atoms share the space.", "Our own script averages the atoms' charges, and gives any maximum of the density on a bond between two like atoms of a non-metal or metalloid to those atoms.", "Electrons between the atoms, as in an electride, count as an atom's unless the density has a maximum there.", "The remaining notes are on the crystal's structure and ground state.", "r²SCAN puts the magnetic metals Cr, Fe and Co too low in energy beside many of their compounds, so one that has been made can seem unstable, most of all where that element is among its competing phases.", "r²SCAN can give a metal moments that are too large, or that the real one lacks, and can choose the wrong order."], "values": {"mean_charges_e": {"Cr": 0.94, "Ni": -0.1, "Rh": -0.53}, "charges_of_unlike_sites_e": {"Ni1": -0.16, "Ni2": -0.07, "Rh1": -0.65, "Rh2": -0.47, "Rh3": -0.46}, "mean_basin_volumes_Å3": {"Cr": 9.7, "Ni": 11.4, "Rh": 15.3}}, "structure": {"cell": {"a": 3.695, "b": 3.735, "c": 7.209}, "sites": [["Cr", "2q", 0, 0, 0.2469], ["Ni", "1e", 0, 0.5, 0], ["Ni", "2t", 0.5, 0.5, 0.2466], ["Rh", "1b", 0.5, 0, 0], ["Rh", "1d", 0.5, 0, 0.5], ["Rh", "1g", 0, 0.5, 0.5]], "relaxed_in": "r²SCAN", "starting_structure": "a calculated one from the Alexandria database"}, "ground_state": {"method": "r²SCAN", "program": "our DFT code", "energy_above_hull_meV_per_atom": 32, "magnetic_order": "ferrimagnetic"}, "run_times": {"this_property": ["Our DFT code, r²SCAN single point with Bader charges (8 atoms, 900 k-points, spin-polarised): 40 s on 16 vCPUs (AMD EPYC)."]}}